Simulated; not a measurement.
{"formula": "Zr2Pd2Au", "space_group": "Cmcm", "property": "Mössbauer parameters", "of": {"nucleus": "197Au"}, "method": {"name": "r²SCAN", "program": "dft", "known_error": "Those of linear gold(I) were 11 to 38% too small, and those of square-planar gold(III) up to 1.9 mm/s off, most of all where the measured one is near zero."}, "notes": ["Spin–orbit coupling is left out, which can move the gradients at and beside Au. In our tests it moved some heavy elements' by next to nothing, and Bi's in Bi₂Se₃ by over half.", "The line was fitted to shifts from −1.47 to +2.45 mm/s, so one outside that range may be further off."], "values": {"sites": {"Au": {"isomer_shift_mm_per_s": null, "quadrupole_splitting_mm_per_s": -1.14, "Vzz_1e21_V_per_m2": -10.7, "asymmetry": 0.06, "Vzz_axis": "along a (towards a neighbouring Pd)"}}}, "structure": {"cell": {"a": 14.987, "b": 4.981, "c": 4.907}, "sites": [["Zr", "8g", 0.1133, 0.2353, 0.25], ["Pd", "8g", 0.1982, 0.7271, 0.25], ["Au", "4c", 0, 0.7049, 0.25]], "relaxed_in": "r²SCAN", "starting_structure": "a calculated one, made by putting other elements into a structure from the Materials Project or the Crystallography Open Database and relaxing it with the learned potential PET-OMat"}, "ground_state": {"method": "r²SCAN", "program": "dft", "energy_above_hull_meV_per_atom": 37, "magnetic_order": "none"}, "notes_on_the_results": {"notes": ["The parameters are for atoms at rest. Velocities are for the γ ray of 77.3 keV. The splitting has the sign of eQVzz, for the ground level's tabulated quadrupole moment Q of +547 mb (Stone, IAEA, INDC(NDS)-0833, 2021).", "At Au the isomer shift comes out as +4.88 mm/s.", "By Löwdin's projections in the DFT code, Au's d orbitals hold 9.53 electrons, and dxy + dx²−y² − (dxz + dyz)/2 − dz² is −0.02, with z along the axis of Vzz. These counts move charge from anions to cations, so they compare only between sites with like neighbours, and to about 0.03 electron. A positive imbalance makes Vzz more positive, but uneven p orbitals, which aren't counted, often outweigh it.", "The isomer shift is against a source in Pt, from the density at the nucleus by a straight line that is fitted to the measured shifts of 12 sites. It misses those by nearly a fifth of their range, so the shift isn't given as a value."]}, "run_times": {"this_property": ["r²SCAN single point with electric field gradients (10 atoms, 2,112 k-points): 7.5 min on 4 vCPUs (Intel Xeon).", "r²SCAN single point with electric field gradients on a coarser k-mesh as a check (10 atoms, 972 k-points): 1.8 min on 4 vCPUs (Intel Xeon).", "r²SCAN single point (10 atoms, 480 k-points): 46 s on 4 vCPUs (AMD EPYC).", "Together these used 40 vCPU-minutes."]}}